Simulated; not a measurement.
{"formula": "C13H22B2N2Zn", "space_group": "P-1", "property": "effective masses", "method": {"name": "r²SCAN+rVV10 without spin–orbit coupling or phonons, as the bare bands' conductivity masses, averaged over each edge's carriers at 300 K", "program": "The DFT code and BoltzTraP2 26.3.1", "known_error": "We have no test on bands as narrow as its holes', whose masses depend strongly on the functional, and whose real carriers often hop as small polarons, while in our tests the electrons' masses of 12 semiconductors were 8% off HSE06's."}, "notes": ["A carrier's mass is the harmonic mean over directions.", "The distance to the next band is the least at one k-point, among the states within 0.1 eV of the edge.", "Coordinates of k are in the reciprocal axes of the conventional cell.", "The remaining notes are on the crystal's structure and ground state.", "The gap in r²SCAN+rVV10 is typically 20 to 30% too narrow, by our tests."], "structure": {"cell": {"a": 5.116, "b": 10.741, "c": 12.711, "alpha": 93.07, "beta": 90.66, "gamma": 94.55}, "sites": [["N", "2i", 0.2287, 0.2599, 0.1271], ["N", "2i", 0.2366, 0.256, 0.3921], ["H", "2i", 0.051, 0.0841, 0.4198], ["H", "2i", 0.1015, 0.4632, 0.8129], ["H", "2i", 0.0644, 0.0821, 0.0881], ["H", "2i", 0.139, 0.4621, 0.6525], ["H", "2i", 0.1575, 0.4612, 0.2765], ["H", "2i", 0.0892, 0.7319, 0.3399], ["H", "2i", 0.1135, 0.9825, 0.7516], ["H", "2i", 0.0956, 0.7238, 0.1325], ["H", "2i", 0.2279, 0.6132, 0.7422], ["H", "2i", 0.2406, 0.8361, 0.6666], ["H", "2i", 0.2194, 0.8827, 0.1469], ["H", "2i", 0.2456, 0.8389, 0.8271], ["H", "2i", 0.2229, 0.8893, 0.3379], ["H", "2i", 0.2484, 0.5971, 0.4738], ["H", "2i", 0.2811, 0.5836, -0.0041], ["H", "2i", 0.3293, 0.0504, 0.5766], ["H", "2i", 0.3414, 0.0503, 0.9303], ["H", "2i", 0.3864, 0.1824, 0.7569], ["H", "2i", 0.4962, 0.9436, 0.7498], ["H", "2i", 0.416, 0.4364, 0.153], ["H", "2i", 0.4489, 0.4254, 0.3767], ["H", "2i", 0.4712, 0.6627, 0.2384], ["Zn", "2i", 0.0051, 0.2747, 0.2607], ["B", "2i", 0.0727, 0.5165, 0.7325], ["B", "2i", 0.2694, 0.9027, 0.7492], ["C", "2i", 0.2066, 0.1528, 0.4473], ["C", "2i", 0.21, 0.1541, 0.0653], ["C", "2i", 0.275, 0.7863, 0.14], ["C", "2i", 0.2717, 0.792, 0.3395], ["C", "2i", 0.3627, 0.1345, 0.5334], ["C", "2i", 0.3655, 0.1368, 0.9787], ["C", "2i", 0.4035, 0.6696, 0.4935], ["C", "2i", 0.4069, 0.3516, 0.1025], ["C", "2i", 0.4259, 0.6599, 0.9817], ["C", "2i", 0.4286, 0.3431, 0.4223], ["C", "2i", 0.4262, 0.7607, 0.2403], ["C", "2i", 0.435, 0.7757, 0.4352], ["C", "2i", 0.4431, 0.7695, 0.0458]], "relaxed_in": "r²SCAN+rVV10", "starting_structure": "a measured one from the Crystallography Open Database"}, "values": {"electron_mass_mₑ": 3.0, "electron_masses_by_direction_mₑ": {"at 4° from c": 1.8, "at 5° from a": 2.5, "at 2° from the normal to the ac plane": 19}, "electron_density_of_states_mass_mₑ": 3.1, "effective_density_of_conduction_states_at_300_K_per_cm3": 1.4e+20, "conduction_bottom_at": "Γ", "distance_to_the_next_conduction_band_eV": 0.03, "hole_mass_mₑ": 7.7, "hole_masses_by_direction_mₑ": {"at 2° from the normal to the ac plane": 3.4, "at 7° from a": 15, "at 7° from the normal to the ab plane": 36}, "hole_density_of_states_mass_mₑ": 7.1, "effective_density_of_valence_states_at_300_K_per_cm3": 4.7e+20, "valence_top_at": "zone-boundary point k = (0.5, 0, 0)", "distance_to_the_next_valence_band_eV": 0.01}, "ground_state": {"method": "r²SCAN+rVV10", "program": "dft", "energy_above_hull_meV_per_atom": 253, "magnetic_order": "none"}, "notes_on_the_results": {"notes": ["The remaining notes are on the crystal's structure and ground state.", "Its volume ends 6% smaller than in the measured structure from which it began. The calculation leaves out thermal and zero-point expansion."]}, "run_times": {"this_property": ["r²SCAN+rVV10 single point with band energies, 5 runs (80 atoms, 16 k-points): from 16 s (bands at 42 k-points) to 93 s (bands at 320 k-points) on 16 vCPUs (AMD EPYC), summing to 4.5 min.", "BoltzTraP2, band interpolation and Boltzmann transport (80 atoms, 16 bands, 396 irreducible k-points): 6 s on 4 vCPUs (AMD EPYC).", "Together these used 73 vCPU-minutes."]}}